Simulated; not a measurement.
{"formula": "Tl4V2O7", "space_group": "P-3m1", "property": "Seebeck coefficient against doping and temperature", "of": {"carriers": "electrons"}, "method": {"name": "Boltzmann equation at a constant relaxation time, on r²SCAN's bands with spin–orbit coupling", "program": "The DFT code and BoltzTraP2 26.3.1", "known_error": "In our only tests with gaps over 1 eV in r²SCAN, on three oxides and TiCoSb, whose gaps reach 2.2 eV, it fell short of all 14 measured coefficients, typically by a third."}, "notes": ["BoltzTraP2 interpolated the bands from 40 k-points that symmetry leaves distinct, and misses further points near the edges by about 1 meV.", "Each mass is that of one parabolic band with as many electrons and the same conductivity or Seebeck coefficient.", "While one sign of carrier conducts, the coefficient depends on how the relaxation time changes with energy, and not on its length. The second set of values has scattering in proportion to the density of states, which in doped crystals missed measurements by more, nearly always falling short, and sometimes had the wrong sign.", "The highest power factor is sought among the dopings of 10¹⁷ to 10²¹ per cm³ that give the coefficient the carriers' own sign, and leave the Fermi level within 0.5 eV of the gap.", "Doping only moves the Fermi level in the static crystal's bands, which is crude at 10²¹ per cm³. Phonon drag and polarons are left out, and whether the crystal can be so doped or so heated isn't calculated.", "The remaining notes are on the crystal's structure and ground state.", "In our tests on thirteen oxides of pentavalent V, the gap in r²SCAN was from 13% narrower than the measured one to 30% wider, and more often wider.", "With spin–orbit coupling a gap in r²SCAN is usually too narrow, so it needn't be nearer the real one than the gap without."], "caution": "Some of these results are doubtful; see the notes after them.", "values": {"net_doping_per_cm3": [1e+18, 1e+19, 1e+20, 1e+21], "seebeck_coefficient_microvolt_per_K": {"300 K": [-558, -360, -167, -37], "600 K": [-632, -434, -239, -83], "900 K": [-687, -489, -293, -120]}, "seebeck_coefficient_with_scattering_by_density_of_states_microvolt_per_K": {"300 K": [-519, -323, -138, 2], "600 K": [-592, -393, -197, -21], "900 K": [-637, -438, -241, -55]}, "seebeck_coefficient_by_axis_microvolt_per_K": {"a": {"300 K": [-558, -361, -167, -36], "600 K": [-631, -433, -237, -77], "900 K": [-682, -484, -288, -112]}, "c": {"300 K": [-541, -345, -169, -101], "600 K": [-711, -514, -329, -204], "900 K": [-818, -620, -426, -247]}}, "conductivity_over_relaxation_time_1e18_per_ohm_m_s": {"300 K": [0.023, 0.23, 2.1, 13], "600 K": [0.018, 0.18, 1.7, 11], "900 K": [0.013, 0.13, 1.3, 9.3]}, "conductivity_over_relaxation_time_by_axis_1e18_per_ohm_m_s": {"a": {"300 K": [0.034, 0.33, 3.2, 18], "600 K": [0.026, 0.26, 2.5, 16], "900 K": [0.019, 0.19, 1.9, 13]}, "c": {"300 K": [0.0011, 0.011, 0.094, 1.1], "600 K": [0.001, 0.01, 0.1, 1.4], "900 K": [0.0013, 0.013, 0.13, 1.6]}}, "fermi_level_above_the_conduction_band_bottom_eV": {"300 K": [-0.11, -0.05, 0.02, 0.19], "600 K": [-0.27, -0.15, -0.02, 0.17], "900 K": [-0.46, -0.28, -0.1, 0.12]}, "conductivity_mass_in_electron_masses": {"300 K": [1.2, 1.2, 1.3, 2.2], "600 K": [1.6, 1.6, 1.7, 2.5], "900 K": [2.1, 2.1, 2.2, 3.0]}, "seebeck_mass_in_electron_masses": {"300 K": [1.7, 1.6, 1.5, 1.3], "600 K": [1.5, 1.5, 1.4, 1.4], "900 K": [1.5, 1.5, 1.5, 1.5]}, "highest_power_factor_over_relaxation_time_1e10_W_per_m_K2_s": {"300 K": 6.0, "600 K": 11, "900 K": 15}, "doping_at_that_power_factor_per_cm3": {"300 K": 1e+20, "600 K": 2e+20, "900 K": 4e+20}, "seebeck_coefficient_at_that_power_factor_microvolt_per_K": {"300 K": -170, "600 K": -172, "900 K": -174}, "gap_of_these_bands_eV": 2.48}, "structure": {"cell": {"a": 5.955, "c": 7.734}, "sites": [["Tl", "2d", "1/3", "2/3", 0.0873], ["Tl", "2d", "1/3", "2/3", 0.5778], ["V", "2c", 0, 0, 0.2327], ["O", "1a", 0, 0, 0], ["O", "6i", 0.1556, 0.8444, 0.3014]], "relaxed_in": "r²SCAN", "starting_structure": "a measured one from the Crystallography Open Database"}, "ground_state": {"method": "r²SCAN", "program": "dft", "energy_above_hull_meV_per_atom": 0, "magnetic_order": "none"}, "notes_on_the_results": {"notes": ["The bands have a gap of 2.48 eV, against a gap of 2.66 eV without spin–orbit coupling.", "Within 0.3 eV of their bottom, the conduction bands have minima at A (one valley) and at A (one valley, 0.24 eV higher). Valleys with a barrier of under 15 meV between them count as one.", "The values without an axis are for grains of all orientations side by side. It can conduct under 5% as well along c as it does at best, so the coefficient there is of little use."]}, "run_times": {"this_property": ["r²SCAN+SOC single point with band energies, 2 runs (13 atoms, 36 k-points): 11 s (bands at 31 k-points) and 13 s (bands at 37 k-points) on 16 vCPUs (AMD EPYC).", "BoltzTraP2, band interpolation and Boltzmann transport (13 atoms, 10 bands, 40 irreducible k-points): 4 s on 4 vCPUs (AMD EPYC).", "BoltzTraP2, band interpolation and search for valleys (13 atoms, 10 bands, 40 irreducible k-points): 2 s on 4 vCPUs (AMD EPYC).", "Together these used 6.8 vCPU-minutes."]}}